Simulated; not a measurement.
{"formula": "La3CmO7", "space_group": "Cmcm", "property": "relaxed structure and formation energy", "method": {"name": "r²SCAN", "program": "dft", "known_error": "On compounds of Pa to Cm in our tests, with or without rVV10, it missed over 50 measured formation enthalpies by 0.07 to 0.08 eV per atom and 147 volumes by 2.2% on average."}, "notes": ["DFT took every step of the relaxation. No distortion of lower symmetry was looked for, except any that an order of spins or orbitals brings, so the crystal may be unstable against one.", "The values with spin–orbit coupling rest on a further run, with no atom moved and the spins started along c. All the others leave it out. With Pa to Cm we haven't tested the coupling's effect on the formation energy against measurement, and it can differ much between functionals and between programs.", "The hull is built from a list of measured and predicted phases of these elements, in the same method. Most of those were relaxed by a learned potential and then loosely by DFT, which in a few left the potential's cell as it was.", "In our tests the cohesive energies of Th to Cm missed by up to 1 eV per atom.", "The density takes Cm's mass number as 247.", "A label such as La1 counts that element's sites, in the structure's order.", "Our list of phases has no other structure of this formula, so none was compared.", "Nearly all the compounds of Cm from which the hull is built are copies of like elements' compounds, so a missing competing phase is likelier than usual.", "A partly filled 5f shell has several states in r²SCAN, and a calculation can end in one that is up to 0.1 eV per atom above the lowest, with another gap and another ranking of the magnetic orders.", "The moments on curium are the spins alone, without the orbital moment, which opposes the spin and is usually as large or larger. The real moments on curium, and their order, may be quite different, or they may vanish.", "Curium has no stable isotope, so this crystal is radioactive.", "r²SCAN can choose the wrong magnetic order, or give one to a crystal that really has none."], "caution": "Some of these results are doubtful; see the notes after them.", "structure": {"cell": {"a": 7.821, "b": 11.23, "c": 8.085}, "sites": [["La", "4a", 0, 0, 0], ["La", "8g", 0.2329, 0.2661, 0.25], ["Cm", "4b", 0, 0.5, 0], ["O", "4c", 0, 0.1331, 0.25], ["O", "4c", 0, 0.413, 0.25], ["O", "4c", 0, 0.8715, 0.25], ["O", "16h", 0.2027, 0.3779, 0.5276]], "relaxed_in": "r²SCAN", "before_relaxation": {"source": "a guess, made by putting other elements into another crystal's structure, with its cell estimated from like compounds, by learned potentials and a fit to DFT's volumes", "space_group": "Cmcm", "cell": {"a": 7.866, "b": 11.234, "c": 8.032}, "sites": [["La", "4a", 0, 0, 0], ["La", "8g", 0.2338, 0.2647, 0.25], ["Cm", "4b", 0, 0.5, 0], ["O", "4c", 0, 0.1331, 0.25], ["O", "4c", 0, 0.4218, 0.25], ["O", "4c", 0, 0.8697, 0.25], ["O", "16h", 0.202, 0.3775, 0.5256]]}}, "values": {"formation_energy_eV_per_atom": -3.361, "energy_above_hull_meV_per_atom": 1, "cohesive_energy_eV_per_atom": 6.58, "band_gap_eV": 0.2, "gap_is_direct": true, "least_direct_gap_eV": 0.2, "density_g_per_cm3": 7.26, "volume_Å3_per_atom": 16.14, "magnetic_order": "ferromagnetic", "kind_of_order_is_decided_in_this_method": false, "net_moment_μB_per_formula_unit": 5.0, "formation_energy_with_spin_orbit_eV_per_atom": -3.401, "band_gap_with_spin_orbit_eV": 0.22, "dimensions_of_bonding": 3, "is_polar": false, "nearest_neighbours_Å": {"Cm–O": 2.11, "La–O": 2.36}, "neighbours": {"La1": "8 O (2 at 2.48, 2 at 2.51 and 4 at 2.71 Å) [LaO₈ cube]", "La2": "7 O at 2.36 to 2.58 Å", "Cm": "6 O (4 at 2.11 and 2 at 2.25 Å) [CmO₆ octahedron, angles 79 to 101°]", "O1 and O3": "4 La at 2.36 to 2.51 Å", "O2": "2 Cm at 2.25 Å and 2 La at 2.46 Å", "O4": "1 Cm at 2.11 Å and 3 La (1 at 2.47, 1 at 2.58 and 1 at 2.71 Å)"}, "shortest_distances_of_other_pairs_Å": {"La–La": 3.64, "La–Cm": 3.78}, "lowest_mixture_of_other_formulas": [{"formula": "La6CmO12", "space_group": "R-3", "share_of_atoms": 0.777, "formation_energy_eV_per_atom": -3.414, "structure_is_by_analogy": true}, {"formula": "Cm11O20", "space_group": "P-1", "share_of_atoms": 0.141, "formation_energy_eV_per_atom": -3.207, "structure_is_by_analogy": true}, {"formula": "La2O2(O2)", "space_group": "C2/m", "share_of_atoms": 0.082, "formation_energy_eV_per_atom": -3.141, "structure_is_by_analogy": true}], "energy_above_that_mixture_meV_per_atom": 1}, "notes_on_the_results": {"notes": ["Through its 8 O, La1 shares edges with 10 La and 2 Cm. Through its 7 O, La2 shares edges with 7 La and 2 Cm, and corners with 1 La and 2 Cm. Through its 6 O, Cm shares edges with 6 La, and corners with 4 La and 2 Cm (Cm–O–Cm 128°).", "The formation energy is relative to double hcp La, antiferromagnetic distorted double hcp Cm and O₂ molecules.", "The relaxed crystal is itself among the listed phases, one built by analogy with a form of La₃PuO₇.", "The magnetic order is undecided, since the lowest states are too close to rank with confidence.", "The gap depends on the order: in r²SCAN and on the same k-points, another state, with opposed spins and no net moment, has a gap that is 0.57 eV wider.", "The band gap is direct, at Γ. Both edges of the gap belong to the majority spin. r²SCAN puts the filled 5f levels of curium too high and the empty ones too low, so the real gap may be much wider than r²SCAN's, as it was by 1.5 to 2 eV in our tests of three dioxides.", "Spin–orbit coupling changes the gap by at most a third, and on average narrows the direct gaps by under a third of the least one, so the bands are taken not to be inverted by it."]}, "run_times": {"relaxation_and_ground_state": ["r²SCAN single point (22 atoms, 36 k-points, spin-polarised): 82 s on 4 vCPUs (Intel Xeon).", "r²SCAN single point, 25 runs (spin-polarised): from 16 s (22 atoms, 60 k-points, light settings) to 8.3 min (88 atoms, 16 k-points, light settings) on 16 vCPUs, summing to 43 min.", "r²SCAN relaxation, 2 runs (22 atoms, 128 k-points, spin-polarised): 3.5 min (7 steps) and 3.8 min (4 steps) on 16 vCPUs (Intel Xeon).", "r²SCAN single point with band energies, 3 runs (22 atoms, spin-polarised): from 27 s (45 k-points, bands at 16 k-points) to 70 s (128 k-points, bands at 91 k-points) on 16 vCPUs (Intel Xeon), summing to 2.4 min.", "r²SCAN+SOC single point with band energies, 2 runs (22 atoms, 45 k-points): 6.6 min (bands at 16 k-points) and 19 min (with a search for the band edges over many further k-points) on 16 vCPUs (Intel Xeon).", "Together these used 21 vCPU-hours."]}}